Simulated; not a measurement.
{"formula": "NaBe4SbO7", "space_group": "P6_3mc", "property": "Pockels effect", "method": {"name": "r²SCAN perturbation theory for χ⁽²⁾, the Raman tensors, the Born charges and the vibrations at Γ, in a clamped cell at 0 K and at low optical frequency", "program": "The DFT code, with our own scripts for combining those by Veithen, Gonze and Ghosez's formula", "known_error": "In our tests on ten bulk crystals with gaps over 1.5 eV in r²SCAN, a main entry was typically 16% from the measured one and 0.6 to 1.3 times it, but three or four times off against films of AlN and GaN, and other entries were rougher."}, "notes": ["r is in Voigt's notation, with x along a and z along c. Symmetry gives the entries that aren't listed, and all change sign in the inverted crystal.", "Each largest value is over all polarisations of the light and directions of the field. The field's sense, which isn't given, is the one that makes r positive, and its parts' signs follow that.", "A field E changes the refractive index n by −n³rE/2.", "The values leave out spin–orbit coupling.", "The remaining notes are on the crystal's structure and ground state.", "The gap in r²SCAN is typically 20 to 30% too narrow, by our tests."], "structure": {"cell": {"a": 5.434, "c": 8.86}, "sites": [["Na", "2b", "1/3", "2/3", 0], ["Be", "2a", 0, 0, 0.0646], ["Be", "6c", 0.1657, 0.8343, 0.3125], ["Sb", "2b", "1/3", "2/3", 0.6254], ["O", "2a", 0, 0, 0.2504], ["O", "6c", 0.1614, 0.8386, 0.4972], ["O", "6c", 0.4954, 0.5046, 0.2544]], "relaxed_in": "r²SCAN", "starting_structure": "a measured one from the Crystallography Open Database"}, "values": {"largest_r_pm_per_V": 1.1, "largest_n3r_pm_per_V": 6.06, "largest_n3r_over_the_permittivity_along_the_field_pm_per_V": 0.63, "of_the_largest_r": {"light_polarised": "along c", "field": "along c", "electrons_part_pm_per_V": -0.17, "ions_part_pm_per_V": 1.28, "clamped_permittivity_along_the_field": 9.69, "vibrations_that_give_most": [{"frequency_cm-1": 137, "part_pm_per_V": 0.58, "kinetic_energy": "90% on Na"}, {"frequency_cm-1": 745, "part_pm_per_V": 0.3, "kinetic_energy": "53% on Be and 46% on O"}, {"frequency_cm-1": 797, "part_pm_per_V": 0.28, "kinetic_energy": "50% on O and 49% on Be"}]}, "r_pm_per_V": {"r33": 1.1, "r13": -0.46, "r51": -0.45}, "electrons_parts_pm_per_V": {"r33": -0.17, "r13": 0.09, "r51": 0.09}, "ions_parts_pm_per_V": {"r33": 1.28, "r13": -0.55, "r51": -0.54}, "refractive_indices_for_light_polarised": {"across c": 1.767, "along c": 1.764}}, "measured": ["The measured refractive index is 1.77, for visible light polarised along c (quoted by Fleischer et al., U.S. Geological Survey Bulletin 1627, 1984).", "The measured refractive index is 1.772, for visible light polarised in the basal plane (quoted by Fleischer et al., U.S. Geological Survey Bulletin 1627, 1984).", "An index that is measured with visible or near-infrared light lies above its long-wavelength limit, and the more so the nearer the light is to the gap.", "Measured: refractive index 1.772 (swedenborgite, single crystal, at 589 nm, in the basal plane).", "Measured: refractive index 1.77 (swedenborgite, single crystal, at 589 nm, along c).", "Measured: refractive index 1.7684 (swedenborgite, single crystal, at 687 nm, in the basal plane)."], "ground_state": {"method": "r²SCAN", "program": "dft", "energy_above_hull_meV_per_atom": 0, "magnetic_order": "none"}, "notes_on_the_results": {"notes": ["The electrons' response keeps r²SCAN's own gap, which is about 4.6 eV on its k-mesh, though a mesh can miss the band edges. The cell is clamped, as above its acoustic resonances, so the part that a piezoelectric strain adds is left out.", "The product n³r is largest for about the same light and field as r.", "The ratio of n³r to the clamped permittivity along the field is largest for about the same light and field as r."]}, "run_times": {"this_property": ["r²SCAN DFPT Raman tensors and χ⁽²⁾ with their ground state (26 atoms, 18 k-points, 48-point k-mesh for the density and further k-points of its own for the field's response): 80 s on 16 vCPUs (Intel Xeon).", "r²SCAN DFPT Γ-point phonons, permittivity and Born charges with their ground state (26 atoms, 75 k-points, further k-points of its own for the field's response): 66 s on 16 vCPUs (Intel Xeon).", "Together these used 39 vCPU-minutes."]}}